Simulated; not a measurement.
{"fragment": "CH3CCH", "formula": "C3H4", "face": "Ni(111)", "about": "Part of a network of reactions for the thermal atomic layer deposition of Ni on itself. The slab was cut from the crystal at rev-vdW-DF2's lattice (a = 3.497 Å), and is 6.1 Å thick, with its lowest 50% of atoms held. It's a magnet in rev-vdW-DF2, with up to 0.7 μB on an atom, and the learned potentials that proposed its structures take no spin. In rev-vdW-DF2's tests of this slab with Cl, CO and an adatom, a finer k-mesh than the energies' moved an energy of adsorption by up to 0.01 eV (0.8%), a wider cell (where the site was the same) by 0.007 eV (0.4%), and more held layers by 0.01 eV (0.6%), where the percentages are of those energies' mean size. r²SCAN+rVV10 makes the clean slab a stronger magnet than rev-vdW-DF2 does (0.81 μB an atom against 0.65), and can stand apart on it: counted from CH₄ and H₂, it puts a C atom 0.48 eV higher, against at most 0.13 on the pure metals without spin.", "method": "Plane-wave PAW DFT. rev-vdW-DF2 made the structures and vibrations, from starts that learned potentials proposed, and r²SCAN+rVV10, optB88-vdW and RPBE are single points on those structures. optB88-vdW is close kin to rev-vdW-DF2, so their agreement shows little, and RPBE has no dispersion, so it binds large fragments too weakly. A star marks what is adsorbed. Each fragment is alone in its cell on a clean face, where a film that grows is crowded and rough. Energies are electronic, with no zero-point energy unless they say so. The slab is Ni64, with its lowest 32 atoms held, in a cell of 0.85 nm² by 22.5 Å, with a dipole correction. Its k-mesh is 2×2 shifted for structures and 3×3 shifted for energies, which are extrapolated from a Gaussian smearing of 0.2 eV. Each energy had a search for lower electronic states. rev-vdW-DF2's also tested for a magnet, and the other methods have spin only where it found one. Free molecules and solids were relaxed in rev-vdW-DF2 too, in cells and meshes of their own, and each method has one cutoff for them and the slab. Atoms count as bonded within 1.22 times the sum of their covalent radii plus 0.1 Å, and hollows of different stacking aren't told apart. Wavenumbers are with the slab held still, so by the reduced mass the stretch of a bond to one of its atoms is too low, by up to about half where that atom is much the lighter.", "search": "The learned potential PET-MAD relaxed 112 starts, which were made by docking it at random sites. It then tried 64 changes to the lowest. Another learned potential relaxed 144 more starts. DFT relaxed 2 of the proposed structures.", "known_errors": ["Against 9 binding energies of H, O and small molecules on Ru, Rh and Ir, derived from measurements, the mean absolute error was 0.33 eV (29% of the mean size) in rev-vdW-DF2, 0.49 (43%) in r²SCAN+rVV10, 0.33 (29%) in optB88-vdW and 0.29 (25%) in RPBE. In rev-vdW-DF2, all of them were too strong. RPBE's error is mostly that of NH₃ and two alkanes, which it binds too weakly or not at all. In rev-vdW-DF2, 7 differences between them of over 0.2 eV (0.61 on average) were 25% off, and 100% had the right sign. So rev-vdW-DF2 missed our pass mark (0.2 eV and 25%, with differences under 50% off and 85% right in sign). Trends between faces are barely tested. No measured case had a halogen, a precursor or a large ligand, or was on Mo or a compound.", "A random 75 early fragments were searched again, about three times as hard and from another seed. In rev-vdW-DF2 that found a state over 0.1 eV lower (3% of a mean formation energy) in 6 of them, by at most 0.8 eV. The larger ones among them had had about 50 to 65 starts on PET-MAD, where later ones have 112."], "adsorption_energy_eV": {"reaction": "CH3CCH(g) → CH3CCH*", "rev-vdW-DF2": -2.71, "r²SCAN+rVV10": -2.86, "optB88-vdW": -2.56, "RPBE": -1.68, "range": "1.18 eV, 48% of their mean size (0.30 eV without RPBE)", "signs": "agree"}, "formation_energy_eV": {"reaction": "3 CH4(g) → CH3CCH* + 4 H2(g)", "rev-vdW-DF2": 2.12, "r²SCAN+rVV10": 2.45, "optB88-vdW": 2.21, "RPBE": 3.29, "range": "1.17 eV, 46% of their mean size (0.33 eV without RPBE)", "signs": "agree"}, "desorption": {"about": "Whole, by detailed balance with an ideal gas, assuming that every collision sticks with no barrier, on 15 sites a nm². It may react sooner. The adsorbate's atoms vibrate harmonically on a rigid slab, with imaginary modes and those under 50 cm⁻¹ raised to that, which understates the entropy of what is loosely bound.", "°C": [200, 300, 400], "rev-vdW-DF2_zero_point_change_on_adsorbing_eV": 0.03, "free_energy_of_adsorption_at_10_Pa_eV": {"rev-vdW-DF2": [-1.43, -1.17, -0.91], "r²SCAN+rVV10": [-1.58, -1.32, -1.06], "optB88-vdW": [-1.28, -1.02, -0.76], "RPBE": [-0.4, -0.13, 0.12]}, "log10_rate_constant_per_s": {"rev-vdW-DF2": [-11.2, -6.2, -2.8], "r²SCAN+rVV10": [-12.8, -7.6, -3.9], "optB88-vdW": [-9.5, -4.9, -1.6], "RPBE": [-0.1, 2.9, 5.0], "range": [12.7, 10.5, 8.9], "range_without_RPBE": [3.3, 2.7, 2.3]}}, "in_rev-vdW-DF2": {"bonded": "C to 3 Ni (×2)", "bonds_to_the_slab_Å": {"C1–Ni(s)": [1.95, 2.0, 2.0], "C3–Ni(s)": [1.98, 2.03, 2.04]}, "own_bonds_Å": {"C1–H2": 1.1, "C1–C3": 1.4, "C3–C4": 1.51, "C4–H5": 1.1, "C4–H6": 1.1, "C4–H7": 1.1}, "bader_charge_e": -0.54, "bader_charges_e": {"C1": -0.39, "H2": 0.07, "C3": -0.32, "C4": 0.03, "H5": 0.03, "H6": 0.03, "H7": 0.02}, "work_function_eV": {"clean": 5.33, "with_it": 4.64}, "d_band_centre_of_the_bonded_atoms_when_clean_eV": -1.46, "moment_of_the_cell_μB": {"clean": 41.45, "with_it": 40.03}, "largest_move_of_a_slab_atom_Å": 0.13, "wavenumbers_cm-1": "106 109 168 237 302 370 380 542 757 881 950 961 1069 1267 1334 1408 1423 2924 2944 2991 2998", "poses_and_their_eV_above_it_on_the_structures_mesh": [["C to 3 Ni (×2)", 0.0], ["C to 3 Ni (×2)", 0.03]], "structure_Å": "C1 0.00 0.00 1.38; H2 0.53 0.31 2.30; C3 -1.21 -0.70 1.45; C4 -1.87 -1.08 2.76; H5 -2.05 -0.17 3.36; H6 -1.21 -1.76 3.32; H7 -2.84 -1.59 2.63; Ni(s) 1.23 0.71 0.05; Ni(s) 0.05 -1.51 0.08; Ni(s) -1.28 0.80 0.08; Ni(s) -2.43 -1.41 0.07"}, "run_times": ["a search for a fragment's poses with the learned potential PET-MAD (71 atoms): 336 s on 16 vCPUs (AMD EPYC).", "relaxations with a learned potential, and not DFT (71 atoms): 14 s on one shared H100.", "rev-vdW-DF2 relaxation of a slab, 3 runs (64 to 71 atoms): 78 to 236 s each on 16 vCPUs (AMD EPYC, Intel Xeon).", "rev-vdW-DF2 single point on a slab, with a search for lower electronic states, 3 runs (64 to 71 atoms): 145 to 198 s each on 16 vCPUs (AMD EPYC, Intel Xeon).", "r²SCAN+rVV10 single point on a slab, with a search for lower electronic states, 2 runs (64 to 71 atoms): 477 to 550 s each on 16 vCPUs (AMD EPYC, Intel Xeon).", "optB88-vdW single point on a slab, with a search for lower electronic states, 2 runs (64 to 71 atoms): 158 to 592 s each on 16 vCPUs (AMD EPYC, Intel Xeon).", "RPBE single point on a slab, with a search for lower electronic states, 2 runs (64 to 71 atoms): 228 to 316 s each on 16 vCPUs (Intel Xeon).", "rev-vdW-DF2 force constants of an adsorbate by finite differences in the DFT code, 2 runs (71 atoms): 673 to 981 s each on 16 vCPUs (AMD EPYC, Intel Xeon)."]}